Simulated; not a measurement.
{"material": "amorphous Si₂N₂O", "defect": "Mo in place of Si", "method": "These results are calculated by density functional theory, in the hybrid HSE06 unless a key names another functional. The film is modelled by 6 periodic cells, with no surface, which were chosen from 32 for a low energy, a wide gap and few dangling bonds. First the learned potential PET-MAD-S 1.6 quenched 1 from the melt at about 60 K/ps, with springs to keep hot anions from pairing; learned NEP potentials quenched 5 from the melt at about 4 K/ps and a chosen density, with springs against gas molecules, and the learned PET-MAD-S 1.6 annealed those. r²SCAN then aged each by keeping whichever of over 100 local disturbances lowered it, and r²SCAN+rVV10 relaxed it to zero stress. Plain r²SCAN then relaxed its atoms once more. Each site is a random Si atom of a cell. The film only relaxes about the defect, and isn't melted or annealed with it, so an impurity that was there during growth may be bonded otherwise. Our plane-wave PAW DFT code relaxed each charge at fixed volume and spin, first in r²SCAN (500 eV) from distorted starts and from the neighbouring charges' structures, and then in HSE06 (450 eV) from the best of those, at the k-point (¼, ¼, ¼), with Γ too for the band edges. Spin–orbit coupling and zero-point motion are left out. Charged cells have Kumagai and Oba's correction, and vertical levels that of Gake et al., both in our own code, with the film's dielectric constants from perturbation theory in r²SCAN, at Γ in one to three of its cells.", "known_error": "In our tests, mostly on vacancies, H and main-group guests in oxides and nitrides, a site's thermodynamic level in HSE06 moved by 0.05 eV in VASP at the same structures (root mean square), by 0.2 in a cell four times as large, and by 0.2 with 60% more starts, which moved a mean of six sites by 0.1. Most hardly moved, and a few by 1 eV or more. Those starts moved HSE06's vertical levels by 0.4 eV, and formation energies in both HSE06 and r²SCAN by 0.2, apart from two sites in Si₃N₄. Where we compared them, HSE06's gaps of such cells lay from about 1.5 eV under measured ones (SiO₂ and AlN) to about 1 over (Nb₂O₅), so whether a level near an edge is in a real film's gap isn't settled.", "check_against_measurements": "We found no measured level of an identified defect in an amorphous nitride. In HSE06, eleven vertical levels in amorphous oxides were 0.9 eV from measured absorption, photoemission and detrapping energies (root mean square), which misses our bar of 0.6, though an absorption also has the attraction that these leave out. The error in a change was 1.2 eV, against 2.1 for predicting none. HSE06's thermodynamic levels in two silicate glasses failed against redox potentials in melts: under 80% of pairs were in order, and changes were worse than predicting none. A melt compensates each charge and these cells don't, and the errors follow the defect's charge, by about 1 eV for each unit.", "definitions": "A level is the Fermi level at which two relaxed charges are equal in energy, whatever barrier lies between them. A vertical level keeps the atoms of its first charge, and has no attraction between electron and hole. Each method's edges are its own highest filled and lowest empty levels of the same cell with nothing added. They can be tail states, and they and the film's own traps can lie on the miscoordinated atoms that a fast quench leaves. U is the level at which a charge gains an electron less that at which it loses one. It is given only at sites where every carrier is on or beside the defect, and the spin on the Mo changes in both steps with no bond between anions made or broken, so its mean needn't be the difference of the mean levels. A carrier counts as spread if under about half of it lies in a sphere of 15 atoms' volume. So small a cell can't hold a shallow, hydrogen-like state. A state with no unpaired electron is spin-restricted. Each method has its own state of each charge, which is the lowest that it found, except that one with a spread carrier has to be 0.7 eV lower to count, and one with a carrier trapped elsewhere 0.5 eV. Charges that weren't tried can be lower, as the film itself can trap further carriers. A bond is any contact within 0.45 Å of the covalent radii's sum that no third atom bridges at over 80°. Formation energies have the Fermi level at the method's own valence edge, and exchange atoms with bcc Mo and Si. They leave out what the glass itself gained, where undoing the defect shows a gain. If the Mo held all the change, its formal valence would be the charge plus 4. An atom's spin or share is that in its Voronoi cell.", "charges_tried": ["+2", "+1", "0", "−1"], "site": "1 of 6", "place_angstrom": [3.67, 10.72, 7.55], "bonds_of_the_Si_that_was_there_in_r2scan": "O at 1.64, N at 1.67, N at 1.67, N at 1.70 Å", "the_host_cells_atoms_by_number_of_bonds_in_r2scan": {"N": {"3": 44}, "O": {"2": 22}, "Si": {"4": 44}}, "structure_before_relaxing_made_from_the_r2scan_host": {"lattice_angstrom": [[11.022, -0.137, 0.061], [-0.137, 10.921, 0.035], [0.061, 0.035, 10.791]], "positions_angstrom": {"N1": [3.45, 0.89, 3.95], "N2": [7.99, 3.3, 9.17], "N3": [1.53, 9.65, 4.34], "N4": [6.12, 5.06, 7.89], "N5": [3.49, 0.44, 9.02], "N6": [10.26, 2.83, 3.14], "N7": [5.55, 7.4, 6.23], "N8": [6.37, 1.04, 4.39], "N9": [5.03, 4.61, 10.49], "N10": [3.64, 9.05, 10.58], "N11": [4.93, 0.68, 6.58], "N12": [4.88, 2.7, 8.5], "N13": [4.54, 2.79, 2.05], "N14": [6.62, 2.12, 0.44], "N15": [1.38, 8.79, 1.58], "N16": [0.16, 9.2, 6.72], "N17": [6.08, 4.74, 2.17], "N18": [4.64, 6.94, 9.14], "N19": [0.5, 1.02, 10.42], "N20": [4.67, 9.4, 4.94], "N21": [1.73, 7.89, 9.53], "N22": [10.86, 1.03, 7.78], "N23": [0.22, 6.28, 5.93], "N24": [6.95, 2.76, 6.6], "N25": [2.53, 2.38, 7.16], "N26": [7.3, 9.43, 4.46], "N27": [10.36, 9.59, 9.31], "N28": [8.84, 5.11, 7.34], "N29": [10.56, 7.89, 3.03], "N30": [3.05, 0.75, 0.91], "N31": [2.53, 7.8, 6.18], "N32": [8.3, 6.75, 2.13], "N33": [10.37, 7.36, 0.24], "N34": [9.1, 0.98, 10.05], "N35": [9.21, 7.87, 5.26], "N36": [0.75, 1.43, 5.12], "N37": [8.6, 5.72, 10.04], "N38": [2.05, 6.96, 3.7], "N39": [0.64, 3.85, 7.04], "N40": [9.26, 0.19, 4.24], "N41": [9.79, 4.44, 0.94], "N42": [3.1, 6.57, 0.95], "N43": [4.09, 9.12, 7.78], "N44": [10.11, 7.2, 8.21], "O45": [8.88, 10.09, 6.84], "O46": [9.87, 9.85, 1.2], "O47": [10.54, 3.34, 9.5], "O48": [2.37, 10.61, 6.56], "O49": [6.84, 0.93, 8.58], "O50": [6.06, 7.17, 3.55], "O51": [3.49, 4.93, 3.18], "O52": [5.25, 3.57, 4.64], "O53": [3.29, 4.76, 8.22], "O54": [2.64, 5.07, 5.75], "O55": [0.96, 5.16, 2.22], "O56": [7.74, 3.3, 3.99], "O57": [2.48, 2.73, 9.91], "O58": [1.22, 2.88, 1.32], "O59": [0.76, 0.7, 2.84], "O60": [7.61, 0.08, 2.02], "O61": [5.17, 0.2, 2.26], "O62": [9.73, 3.52, 5.61], "O63": [5.55, 10.76, 10.72], "O64": [5.86, 6.99, 0.84], "O65": [9.43, 5.41, 3.97], "O66": [7.38, 7.38, 8.23], "Si67": [5.92, 6.76, 7.84], "Si68": [9.25, 3.81, 4.11], "Si69": [10.39, 4.69, 6.56], "Si70": [5.65, 3.52, 0.91], "Si71": [5.9, 1.73, 7.52], "Si72": [6.59, 2.67, 4.93], "Si73": [6.59, 6.4, 2.18], "Si74": [6.31, 0.56, 1.16], "Si75": [4.82, 4.06, 3.15], "Si76": [1.79, 0.45, 4.12], "Si77": [10.37, 7.54, 6.53], "Si78": [-0.01, 8.1, 9.4], "Si79": [3.89, 10.71, 10.58], "Si80": [7.62, 0.06, 3.66], "Si81": [3.29, 2.1, 8.67], "Si82": [8.79, 9.6, 5.28], "Si83": [3.92, 1.23, 2.32], "Si84": [9.26, 6.14, 0.75], "Si85": [4.81, 4.37, 8.78], "Si86": [4.87, 0.24, 4.88], "Si87": [9.22, 4.12, 10.12], "Si88": [6.03, 8.3, 4.73], "Si89": [10.08, 10.69, 10.61], "Si90": [1.87, 6.44, 5.35], "Si91": [4.15, 8.36, 6.25], "Si92": [1.65, 9.28, 5.99], "Si93": [9.28, 7.0, 3.66], "Si94": [0.86, 2.12, 6.69], "Si95": [7.5, 4.04, 7.65], "Si96": [10.61, 1.26, 3.86], "Si97": [2.34, 4.12, 7.06], "Si98": [4.69, 6.29, 10.82], "Si99": [10.53, 1.73, 9.34], "Si100": [10.69, 8.48, 1.47], "Si101": [2.33, 8.04, 0.41], "Si102": [8.66, 6.42, 8.5], "Si103": [7.6, 1.76, 9.76], "Si104": [0.05, 3.86, 1.82], "Si105": [10.28, 10.24, 7.7], "Si106": [1.23, 8.39, 3.25], "Si107": [1.76, 1.75, 0.3], "Si108": [2.42, 5.86, 2.42], "Si109": [3.47, 8.23, 9.07], "Mo110": [3.67, 10.72, 7.55]}}, "gap_in_hse06_ev": 5.14, "gap_in_r2scan_ev": 4.16, "levels": [{"charges": "+2/+1", "above_valence_edge_in_hse06_ev": 0.6, "below_conduction_edge_in_hse06_ev": 4.53, "above_valence_edge_in_r2scan_ev": 0.17}, {"charges": "+1/0", "above_valence_edge_in_hse06_ev": 1.96, "below_conduction_edge_in_hse06_ev": 3.17, "above_valence_edge_in_r2scan_ev": 1.47}, {"charges": "0/−1", "above_valence_edge_in_hse06_ev": 3.32, "below_conduction_edge_in_hse06_ev": 1.81, "above_valence_edge_in_r2scan_ev": 2.76}], "vertical_levels": [{"from_charge": "+2", "to_charge": "+1", "above_valence_edge_in_hse06_ev": 1.46, "below_conduction_edge_in_hse06_ev": 3.67}, {"from_charge": "+1", "to_charge": "+2", "above_valence_edge_in_hse06_ev": -0.22, "below_conduction_edge_in_hse06_ev": 5.35, "notes_on_hse06": ["Here it lies within the valence band."]}, {"from_charge": "+1", "to_charge": "0", "above_valence_edge_in_hse06_ev": 2.83, "below_conduction_edge_in_hse06_ev": 2.3}, {"from_charge": "0", "to_charge": "+1", "above_valence_edge_in_hse06_ev": 1.08, "below_conduction_edge_in_hse06_ev": 4.05}, {"from_charge": "0", "to_charge": "−1", "above_valence_edge_in_hse06_ev": 4.45, "below_conduction_edge_in_hse06_ev": 0.68}, {"from_charge": "−1", "to_charge": "0", "above_valence_edge_in_hse06_ev": 2.2, "below_conduction_edge_in_hse06_ev": 2.93}], "u_by_charge_in_hse06_ev": {"+1": 1.36, "0": 1.36}, "states_in_hse06": [{"charge": "+2", "unpaired_electrons": 0, "lowest_of_the_charges_tried_at_fermi_levels": "below 0.60 eV", "formation_energy_in_r2scan_ev": 4.01, "correction_included_in_hse06_ev": 1.39, "bonds_of_the_added_Mo": "N at 1.78, O at 1.80, N at 1.80, N at 1.81, N at 2.57 Å", "other_minima": [{"uncorrected_energy_over_this_in_hse06_ev": 0.92, "unpaired_electrons": 2, "carriers": "some trapped elsewhere in the film"}], "unpaired_electrons_tried_in_either_method": [0, 2], "starts": {"HSE06": 2, "r²SCAN": 15}, "largest_force_ev_per_angstrom": 0.026, "relaxed_positions_of_atoms_that_moved_over_0.15_angstrom": {"N5": [3.56, 0.52, 9.15], "N11": [5.02, 0.78, 6.49], "O48": [2.12, 10.66, 6.46], "Si79": [3.9, 10.67, 10.73], "Si81": [3.31, 2.25, 8.77], "Si86": [4.92, 0.26, 4.71], "Mo110": [3.57, 10.91, 7.49]}}, {"charge": "+1", "unpaired_electrons": 1, "carriers": "on or beside the defect", "lowest_of_the_charges_tried_at_fermi_levels": "above 0.60 eV and below 1.96 eV", "formation_energy_in_r2scan_ev": 4.18, "correction_included_in_hse06_ev": 0.43, "bonds_of_the_added_Mo": "N at 1.81, O at 1.83, N at 1.86, N at 1.90, N at 2.40 Å", "atoms_with_most_spin": [{"atom": "Mo110", "spin": 0.73}], "unpaired_electrons_tried_in_either_method": [1], "starts": {"HSE06": 1, "r²SCAN": 8}, "largest_force_ev_per_angstrom": 0.029, "relaxed_positions_of_atoms_that_moved_over_0.15_angstrom": {"N5": [3.52, 0.52, 9.18], "N11": [5.08, 0.82, 6.46], "N25": [2.57, 2.26, 7.24], "N43": [3.92, 9.22, 7.76], "O48": [2.07, 10.66, 6.37], "O57": [2.51, 2.81, 10.04], "Si81": [3.33, 2.2, 8.83], "Si86": [4.95, 0.27, 4.71], "Si92": [1.54, 9.2, 5.89], "Mo110": [3.53, 11.05, 7.4]}}, {"charge": "0", "unpaired_electrons": 2, "carriers": "on or beside the defect", "lowest_of_the_charges_tried_at_fermi_levels": "above 1.96 eV and below 3.32 eV", "formation_energy_in_r2scan_ev": 5.65, "bonds_of_the_added_Mo": "O at 1.86, N at 1.89, N at 1.90, N at 1.98, N at 2.33 Å", "atoms_with_most_spin": [{"atom": "Mo110", "spin": 1.43}, {"atom": "N43", "spin": 0.11, "from_the_added_atom_angstrom": 2.0, "bonds": "Si at 1.67, Si at 1.69, Mo at 1.98 Å"}], "other_minima": [{"uncorrected_energy_over_this_in_hse06_ev": 0.34, "unpaired_electrons": 0}], "unpaired_electrons_tried_in_either_method": [0, 2], "starts": {"HSE06": 2, "r²SCAN": 13}, "largest_force_ev_per_angstrom": 0.018, "relaxed_positions_of_atoms_that_moved_over_0.15_angstrom": {"N3": [1.44, 9.57, 4.23], "N5": [3.47, 0.53, 9.24], "N11": [5.08, 0.81, 6.46], "N43": [3.91, 9.22, 7.76], "O48": [2.11, 10.69, 6.14], "O57": [2.5, 2.83, 10.06], "Si81": [3.33, 2.19, 8.86], "Si92": [1.58, 9.18, 5.85], "Mo110": [3.4, 11.1, 7.41]}}, {"charge": "−1", "unpaired_electrons": 3, "carriers": "on or beside the defect", "lowest_of_the_charges_tried_at_fermi_levels": "above 3.32 eV", "formation_energy_in_r2scan_ev": 8.42, "correction_included_in_hse06_ev": 0.09, "bonds_of_the_added_Mo": "N at 1.93, O at 1.97, N at 2.00, N at 2.02, N at 2.27 Å", "atoms_with_most_spin": [{"atom": "Mo110", "spin": 2.17}, {"atom": "O48", "spin": 0.14, "from_the_added_atom_angstrom": 2.0, "bonds": "Si at 1.61, Si at 1.80, Mo at 1.97 Å"}, {"atom": "N5", "spin": 0.12, "from_the_added_atom_angstrom": 1.9, "bonds": "Si at 1.66, Si at 1.68, Mo at 1.93 Å"}, {"atom": "N11", "spin": 0.11, "from_the_added_atom_angstrom": 2.0, "bonds": "Si at 1.68, Si at 1.70, Mo at 2.00 Å"}], "other_minima": [{"uncorrected_energy_over_this_in_hse06_ev": 0.24, "unpaired_electrons": 1}], "unpaired_electrons_tried_in_either_method": [1, 3], "starts": {"HSE06": 3, "r²SCAN": 16}, "largest_force_ev_per_angstrom": 0.027, "relaxed_positions_of_atoms_that_moved_over_0.15_angstrom": {"N3": [1.29, 9.53, 4.17], "N5": [3.52, 0.59, 9.38], "N11": [4.93, 0.88, 6.44], "N25": [2.52, 2.33, 7.35], "N29": [10.5, 7.76, 2.92], "N30": [2.99, 0.69, 1.05], "N31": [2.58, 7.79, 6.04], "N43": [3.86, 9.24, 7.76], "O48": [2.34, 10.62, 5.85], "O57": [2.49, 2.86, 10.13], "O58": [1.12, 2.79, 1.38], "Si76": [1.84, 0.37, 4.27], "Si79": [3.91, 10.68, 10.76], "Si81": [3.35, 2.2, 8.95], "Si92": [1.62, 9.18, 5.77], "Si106": [1.15, 8.26, 3.15], "Mo110": [3.22, 11.15, 7.52]}}]}